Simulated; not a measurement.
{"formula": "ZrFeSn", "space_group": "P-62m", "property": "magnetic ground state among collinear orders", "method": {"name": "r²SCAN", "program": "dft", "known_error": "On metals of V to Ni other than oxides and halides in our tests, it told rightly whether a magnet has a net moment or is an antiferromagnet in 82 of 96, made strong magnets' net moments 14% too large on average, and gave moments to 13 of 22 that have no magnetic order. Its competing phases and elements may have used any of our builds. Put on one zero, their energies agreed within 0.13 meV per atom in nine of ten, but about one magnetic run in fifty ended in another state."}, "notes": ["The moments are spins alone, and a site's is that within a sphere whose radius is about 0.4 of its atom's shortest bond.", "A label such as Fe1 counts that element's sites, in the structure's order.", "The values with spin–orbit coupling rest on a further run, with no atom moved and the spins started along c. All the others leave it out.", "r²SCAN puts the magnetic metals Cr, Fe and Co too low in energy beside many of their compounds, so one that has been made can seem unstable, most of all where that element is among its competing phases.", "Plain r²SCAN's moments in the antiferromagnetic metals that we tested were about right where the measured ones are large, but 1 to 2 μB too high where those are about 2 μB or less. Plain r²SCAN also gives moments, small or large, to many metals that have no magnetic order."], "caution": "Some of these results are doubtful; see the notes after them.", "structure": {"cell": {"a": 7.355, "c": 3.497}, "sites": [["Zr", "3f", 0.3886, 0, 0], ["Fe", "1a", 0, 0, 0], ["Fe", "2d", "1/3", "2/3", 0.5], ["Sn", "3g", 0.7263, 0, 0.5]], "relaxed_in": "r²SCAN", "starting_structure": "a calculated one from the Alexandria database"}, "values": {"magnetic_order": "antiferromagnetic", "kind_of_order_is_decided_in_this_method": false, "net_moment_μB_per_formula_unit": 0.0, "site_moments_μB": {"Zr": [0.17, -0.17, 0.07, -0.07], "Fe1": [2.0, -2.0], "Fe2": [2.31, -2.31]}, "with_spin_orbit": {"sizes_of_spin_moments_μB": {"Zr": 0.11, "Fe": {"from": 2.0, "to": 2.31}}}, "without_it_on_the_same_k_points": {"sizes_of_spin_moments_μB": {"Zr": 0.11, "Fe": {"from": 2.0, "to": 2.31}}}, "list_of_orders": [{"order": "the ground state's order (spins opposed in none of the Fe1–Fe1 pairs at 3.55 Å, 2/3 of the Fe2–Fe2 pairs at 4.20 Å and 2/3 of the Fe1–Fe2 pairs at 4.56 Å)", "energy_meV_per_magnetic_atom": -70}, {"order": "spins opposed in none of the Fe1–Fe1 pairs at 3.55 Å, none of the Fe2–Fe2 pairs at 4.20 Å and all of the Fe1–Fe2 pairs at 4.56 Å", "energy_meV_per_magnetic_atom": -65}, {"order": "spins opposed in none of the Fe1–Fe1 pairs at 3.55 Å, all of the Fe2–Fe2 pairs at 4.20 Å and half of the Fe1–Fe2 pairs at 4.56 Å", "energy_meV_per_magnetic_atom": -46}, {"order": "parallel spins (0.7 to 2.1 μB on Fe)", "energy_meV_per_magnetic_atom": 0}, {"order": "spins opposed in all of the Fe1–Fe1 pairs at 3.55 Å, 2/3 of the Fe2–Fe2 pairs at 4.20 Å and half of the Fe1–Fe2 pairs at 4.56 Å", "energy_meV_per_magnetic_atom": 5.8}]}, "ground_state": {"method": "r²SCAN", "program": "dft", "energy_above_hull_meV_per_atom": 142}, "notes_on_the_results": {"notes": ["By their coarse meshes of k-points, the list's energies can be several meV off.", "Another structure of this formula, one built by analogy with a form of ZrFeSi, in space group Pnma, lies 49 meV per atom below the crystal.", "The magnetic order is undecided, since the lowest states are too close to rank with confidence. One of them has a net moment of 0.5 μB per formula unit, and the values are for another. Spins are parallel out to 3.50 Å, and opposed in 2/3 of the Fe2–Fe2 pairs at 4.25 Å and in 2/3 of the Fe1–Fe2 pairs at 4.59 Å. The spins form alternating (110) layers, 3.7 Å apart.", "This is the lowest state found from 17 collinear starts. The list's distances and energies, per Fe, are from rougher runs with fewer k-points, on the structure relaxed from parallel spins. With the two compared states relaxed and with the full k-points, this state lies 94 meV per Fe below parallel spins. The list leaves out further states, from −37 up.", "In its magnetic order, a distortion shifts atoms by up to 0.04 Å, which is averaged out in the structure that is given."]}}